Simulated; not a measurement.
{"formula": "Ni6GeS2", "space_group": "I4mm", "property": "electric field gradients and quadrupole couplings", "method": {"name": "r²SCAN", "program": "dft", "known_error": "In our tests on 74 crystals, none a known magnet or with a U, 83 quadrupole couplings lay typically 10% from the measured ones, but small ones can be far off, and in four salts with nearly degenerate d orbitals Fe's Mössbauer splittings were mostly 1.6 to 3 times too large."}, "notes": ["The gradients are those of the magnetic state, whose order, uneven filling of the orbitals or slight distortion can give a site a gradient or an asymmetry that the structure's symmetry forbids. An NQR line leaves out the hyperfine field of that order, which would split it."], "caution": "Some of these results are doubtful; see the notes after them.", "structure": {"cell": {"a": 3.517, "c": 17.839}, "sites": [["Ni", "2a", 0, 0, 0], ["Ni", "2a", 0, 0, 0.2916], ["Ni", "4b", 0, 0.5, 0.1002], ["Ni", "4b", 0, 0.5, 0.3988], ["Ge", "2a", 0, 0, 0.4981], ["S", "2a", 0, 0, 0.173], ["S", "2a", 0, 0, 0.8186]], "relaxed_in": "r²SCAN", "starting_structure": "a guess, made by putting other elements into a structure that a learned potential had relaxed, and scaling its cell"}, "values": {"sites": null}, "ground_state": {"method": "r²SCAN", "program": "dft", "energy_above_hull_meV_per_atom": 42, "magnetic_order": "ferrimagnetic", "kind_of_order_is_decided_in_this_method": false}, "notes_on_the_results": {"notes": ["The gradients are for atoms at rest. Vzz is the tensor's principal value of largest size, in 10²¹ V/m², and η its asymmetry. C_Q is the size of eQVzz/h, for ³³S, which has spin 3/2 and Q = −69.4 mb (Stone, IAEA, INDC(NDS)-0833, 2021). A site's number counts its element's sites in the structure's order. None is given as a value, since a gradient at S didn't settle.", "The gradient at S1 didn't settle, since its Vzz of about −0.31 changes by 0.10 on a coarser mesh of k-points.", "At S2, Vzz = −3.31 along c and η = 0.10, so ³³S has C_Q = 5.56 MHz and its NQR line at 2.78 MHz.", "By Löwdin's projections, S2's p orbital along the axis of Vzz holds 1.56 electrons, and the two across it 1.52 each on average. These counts move charge from anions to cations, so they compare only between sites with like neighbours, and to about 0.03 electron. In our tests an imbalance of under 0.2 electron followed the gradient poorly.", "Vzz at other sites: Ni1 −3.61, Ni2 −6.49 to −6.16, Ni3 −1.72, Ni4 +2.36 to +2.48 (with η = 0.91, so of unsure sign), Ge −0.49.", "At another element's site that isn't called unsure, a coarser mesh of k-points may change the gradient by up to a quarter, or by 0.04 × 10²¹ V/m² where it is small.", "The remaining notes are on the crystal's structure and ground state.", "The magnetic order is undecided, since the lowest states are too close to rank with confidence. DFT often gives a metal weak moments that the real one lacks, so this one's may not be real."]}, "run_times": {"this_property": ["r²SCAN single point with electric field gradients, 2 runs (18 atoms, spin-polarised): 6.0 min (392 k-points) and 11 min (864 k-points) on 16 vCPUs (AMD EPYC).", "r²SCAN single point (18 atoms, 400 k-points, spin-polarised): 12 min on 16 vCPUs (Intel Xeon).", "Together these used 7.8 vCPU-hours."]}}